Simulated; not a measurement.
{"formula": "C2H12Br4HgN6", "space_group": "C2/c", "property": "electric field gradients and quadrupole couplings", "method": {"name": "r²SCAN+rVV10", "program": "dft", "known_error": "These runs use's own PAW data, which differ from the ground state's."}, "notes": ["The gradients are for atoms at rest. Vzz is the tensor's principal value of largest size. A coupling is the size of eQVzz/h, for the isotope's tabulated quadrupole moment Q (Stone, IAEA, INDC(NDS)-0833, 2021). A site's number counts its element's sites in the structure's order.", "Spin–orbit coupling is left out, which can move the gradients at and beside Hg. In our tests it moved some heavy elements' by next to nothing, and Bi's in Bi₂Se₃ by over half.", "We haven't compared a gradient at Hg with measurement, so the known error doesn't cover it.", "Our tests had no ²H, and no ¹⁴N in a molecule. Where water or a CH₃, NH₃ or NH₄ group turns, a measured coupling is an average, and can be far smaller.", "The remaining notes are on the crystal's structure and ground state.", "In a crystal of molecules, the gap in r²SCAN+rVV10 was typically 35 to 45% narrower than by G₀W₀ in our tests."], "structure": {"cell": {"a": 10.038, "b": 11.022, "c": 13.017, "beta": 112.59}, "sites": [["Hg", "4e", 0, 0.2042, 0.25], ["C", "8f", 0.0573, 0.3236, 0.8989], ["N", "8f", 0.0482, 0.3768, 0.5796], ["N", "8f", 0.0811, 0.2055, 0.9165], ["N", "8f", 0.1424, 0.3887, 0.863], ["H", "8f", 0.013, 0.1539, 0.9386], ["H", "8f", 0.0788, 0.4627, 0.606], ["H", "8f", 0.1192, 0.3255, 0.5607], ["H", "8f", 0.1301, 0.479, 0.8501], ["H", "8f", 0.1528, 0.163, 0.8915], ["H", "8f", 0.2222, 0.3471, 0.8472], ["Br", "8f", 0.1241, 0.0999, 0.4408], ["Br", "8f", 0.1961, 0.359, 0.2258]], "relaxed_in": "r²SCAN+rVV10", "starting_structure": "a measured one from the Crystallography Open Database"}, "values": {"sites": {"Hg": {"Vzz_1e21_V_per_m2": -16.7, "asymmetry": 0.36, "Vzz_axis": "at 26° to its shortest bond (to Br)", "isotope": "201Hg", "quadrupole_coupling_size_MHz": 156, "highest_NQR_line_MHz": 79.6}, "C": {"Vzz_1e21_V_per_m2": 3.03, "asymmetry": 0.07}, "N1": {"Vzz_1e21_V_per_m2": -8.22, "asymmetry": 0.31, "isotope": "14N", "quadrupole_coupling_size_MHz": 4.06, "highest_NQR_line_MHz": 3.36}, "N2": {"Vzz_1e21_V_per_m2": -8.0, "asymmetry": 0.33, "isotope": "14N", "quadrupole_coupling_size_MHz": 3.95, "highest_NQR_line_MHz": 3.29}, "N3": {"Vzz_1e21_V_per_m2": -8.75, "asymmetry": 0.26, "isotope": "14N", "quadrupole_coupling_size_MHz": 4.33, "highest_NQR_line_MHz": 3.52}, "H1": {"Vzz_1e21_V_per_m2": 3.33, "asymmetry": 0.2, "isotope": "2H", "quadrupole_coupling_size_MHz": 0.23, "highest_NQR_line_MHz": 0.184}, "H2": {"Vzz_1e21_V_per_m2": 3.26, "asymmetry": 0.2, "isotope": "2H", "quadrupole_coupling_size_MHz": 0.226, "highest_NQR_line_MHz": 0.181}, "H3": {"Vzz_1e21_V_per_m2": 3.39, "asymmetry": 0.19, "isotope": "2H", "quadrupole_coupling_size_MHz": 0.234, "highest_NQR_line_MHz": 0.187}, "H4": {"Vzz_1e21_V_per_m2": 3.47, "asymmetry": 0.19, "isotope": "2H", "quadrupole_coupling_size_MHz": 0.24, "highest_NQR_line_MHz": 0.191}, "H5": {"Vzz_1e21_V_per_m2": 3.37, "asymmetry": 0.19, "isotope": "2H", "quadrupole_coupling_size_MHz": 0.233, "highest_NQR_line_MHz": 0.186}, "H6": {"Vzz_1e21_V_per_m2": 3.45, "asymmetry": 0.2, "isotope": "2H", "quadrupole_coupling_size_MHz": 0.238, "highest_NQR_line_MHz": 0.191}, "Br1": {"Vzz_1e21_V_per_m2": 34.6, "asymmetry": 0.09, "isotope": "79Br", "quadrupole_coupling_size_MHz": 258, "highest_NQR_line_MHz": 129}, "Br2": {"Vzz_1e21_V_per_m2": 22.0, "asymmetry": 0.28, "isotope": "79Br", "quadrupole_coupling_size_MHz": 164, "highest_NQR_line_MHz": 83.0}}}, "ground_state": {"method": "r²SCAN+rVV10", "program": "dft", "energy_above_hull_meV_per_atom": 37, "magnetic_order": "none"}, "run_times": {"this_property": ["r²SCAN+rVV10 single point with electric field gradients (50 atoms, 60 k-points): 55 s on 4 vCPUs (Intel Xeon)."]}}